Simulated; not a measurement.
{"material": "Pm-3m NiAl(110) on P6₃/mmc AuSn(10-11)", "family": "joints between two conductors", "design": {"substrate": "AuSn", "film": "NiAl", "fit": 1}, "method": "One abrupt interface between two stoichiometric slabs in vacuum, at 0 K, with the film strained to the substrate. Each crystal was relaxed beforehand in r²SCAN+rVV10 in VASP. The learned potential PET-MAD ranked its faces and endings, and with D3 chose the arrangement, and but for a ferromagnet set the film's thinning and inner displacements and each slab's far face, which DFT holds as they are. r²SCAN+rVV10 in our DFT code (PAW, 480 eV, dipole correction) relaxed up to 6 Å on each side of the interface, and the same atoms of each slab alone, for up to three pairs of endings. The values are those of the pair with the highest work of separation less what its two cuts cost in the potential.", "check_against_measurements": {"summary": "The works were compared with published values for 30 pairs. The 6 pairs of solid elements, whose values rest on estimated surface energies, were 0.27 J/m² off (root mean square), but the 24 of a metal on a carbide, nitride or boride, mostly measured as liquid drops and then raised by 28% (the median by which the solid metals' calculated surface energies exceed their liquids' measured surface tensions), were 1.3 J/m² too high on average, and their differences hardly beat predicting none (1.15 against 1.26 J/m²). The work functions of 41 faces, nearly all of elements, were 0.31 eV off, and 0.11 eV too low on average. Works between other compounds, and the distance, are unchecked. About a fifth of the library was added after this comparison: most of its magnets, ordered alloys and semimetals, every crystal of over 24 atoms, and those with Pr, Nd or a noble gas.", "properties": {"work of separation": {"bar": "missed, with an error in a change of 1.18 J/m², against a bar of 0.45 and 1.44 for predicting no change", "least_change_taken_as_resolved": "1.45 J/m²"}, "contact potential": {"bar": "missed, with an error in a change of 0.41 eV, against a bar of 0.30 and 0.82 for predicting no change", "least_change_taken_as_resolved": "0.45 eV"}}}, "known_limit": "Where a line on other endings gives only their values, their warnings weren't printed. Such an ending may have a field, charge in its bands, next to no gap or rearranged atoms, as about half of those in a test of junctions did.", "warnings": ["Nothing tests whether the two crystals would react, or whether this interface could be grown. Other faces, endings or oxygen contents can give very different values."], "substrate": {"formula": "AuSn", "space_group": "P6_3/mmc", "lattice_lengths_A": [4.334, 4.334, 5.586], "face": "(10-11)", "cells_in_the_ending": 1, "outer_planes_before_relaxing": "AuSn, Sn at 0.5 Å, Au at 1.8 Å", "bare_work_function_eV": 4.4}, "film": {"formula": "NiAl", "space_group": "Pm-3m", "lattice_lengths_A": [2.857, 2.857, 2.857], "face": "(110)", "cells_in_the_ending": 1, "outer_planes_before_relaxing": "NiAl, NiAl at 2.0 Å", "bare_work_function_eV": 4.87}, "fit": "5 cells of NiAl(110) on 2 of AuSn(10-11), with [1-12] along [2-1-1-3], in 58.3 Å² and 92 atoms; the film is strained by +2.4% and −1.3% in the plane and +0.4% along its normal", "values": {"work_of_separation_J_per_m2": 2.06, "shortest_distance_across_A": 2.49, "contact_potential_eV": 0.47}, "standard_errors": {"work_of_separation_J_per_m2": 0.03, "contact_potential_eV": 0.03, "shortest_distance_across_A": 0.06}, "definitions": {"work_of_separation_J_per_m2": "The energy to part the interface into two relaxed slabs, with the film still strained.", "shortest_distance_across_A": "The shortest distance between an atom of the substrate and one of the film.", "contact_potential_eV": "The film's work function less the substrate's, on the bare faces that join.", "standard_errors": "Rough allowances for tied endings, a field in a slab or charge in r²SCAN's bands. They aren't statistical, and leave out the method's own error."}, "search": ["the learned potential PET-MAD, with D3's dispersion, relaxed 32 placings of 2 pairs of endings, and has a work of separation of 2.19 J/m² for this one", "AuSn ends, before relaxing and in one cell of its face, in AuSn, Sn at 0.5 Å, Au at 1.8 Å", "NiAl ends, before relaxing and in one cell of its face, in NiAl, NiAl at 2.0 Å"], "other_endings": ["in the same DFT with AuSn ending in Au, AuSn at 1.4 Å, Sn at 1.8 Å, which ranks 0.05 J/m² behind: contact potential +0.42 eV and work of separation 2.01 J/m²", "another pair of endings ties with the first, in this ranking or in the potential's alone, so its values could have come first"], "bonding": "shortest distance across 2.49 Å (Ni–Sn, the film's atom first); contacts within 1.17 times their covalent radii and 0.7 Å of both atoms' shortest: Ni–Sn 12.0 per nm² at 2.49–2.87 Å, Al–Au 6.9 per nm² at 2.56–2.80 Å, Al–Sn 5.1 per nm² at 2.89–3.02 Å, Ni–Au 5.1 per nm² at 2.90–2.97 Å", "structure": {"cell_A": [[2.167, 6.73, 0.0], [-8.669, 0.0, 0.0], [0.0, 0.0, 36.0]], "symbols": "Au Sn Au Sn Au Sn Au Sn Au Sn Au Sn Au Sn Au Sn Au Sn Au Sn Au Sn Au Sn Au Sn Au Sn Au Sn Au Sn Ni Al Ni Al Ni Al Ni Al Ni Al Ni Al Ni Al Ni Al Ni Al Ni Al Ni Al Ni Al Ni Al Ni Al Ni Al Ni Al Ni Al Ni Al Ni Al Ni Al Ni Al Ni Al Ni Al Ni Al Ni Al Ni Al Ni Al Ni Al Ni Al Ni Al", "substrate_atoms": 32, "positions_from_the_learned_potential_A": [[-4.34, 5.43, 6.57], [-2.17, 1.19, 7.36], [-4.33, 2.87, 7.68], [-2.17, 4.66, 8.01], [-4.34, 0.54, 9.26], [-4.33, 3.05, 10.59], [-2.17, 4.89, 10.81], [-6.5, 0.02, 11.04], [-2.17, 2.54, 12.37], [-2.19, 5.15, 13.6], [-2.17, 0.27, 14.02], [-4.32, 2.08, 14.25], [-4.36, 4.57, 15.4], [-1.47, 0.26, 16.9], [-3.9, 1.5, 17.07], [-2.24, 3.95, 17.06], [-0.0, 5.43, 6.57], [-6.5, 1.19, 7.36], [0.0, 2.87, 7.68], [-6.5, 4.66, 8.01], [-0.0, 0.54, 9.26], [0.0, 3.05, 10.59], [-6.5, 4.89, 10.81], [-2.17, 0.02, 11.04], [-6.5, 2.54, 12.37], [-6.5, 5.14, 13.6], [-6.48, 0.24, 13.91], [0.02, 2.04, 14.16], [-0.09, 4.55, 15.3], [-6.37, 0.39, 16.78], [0.3, 2.36, 17.05], [-6.48, 4.4, 17.09], [0.25, 2.63, 29.31], [-6.04, 1.96, 29.43], [-6.47, 3.3, 27.32], [-7.99, 1.28, 27.38], [0.25, 2.63, 25.35], [-6.04, 1.95, 25.34], [-6.46, 3.3, 23.33], [-7.99, 1.28, 23.33], [0.26, 2.62, 21.32], [-6.04, 1.94, 21.31], [-6.51, 3.3, 19.37], [-7.99, 1.25, 19.33], [-3.65, 1.28, 29.31], [-1.27, 0.61, 29.43], [-1.7, 1.95, 27.32], [-1.05, 6.67, 27.38], [-3.65, 1.28, 25.35], [-1.27, 0.61, 25.34], [-1.7, 1.95, 23.3], [-1.05, 6.67, 23.32], [-3.66, 1.27, 21.29], [-1.29, 0.62, 21.25], [-1.74, 1.95, 19.13], [-1.09, 6.63, 19.25], [-5.38, 6.67, 29.31], [-3.0, 5.99, 29.43], [-5.6, 0.61, 27.32], [-4.95, 5.32, 27.38], [-5.39, 6.66, 25.35], [-3.0, 5.99, 25.34], [-5.61, 0.61, 23.34], [-4.96, 5.32, 23.34], [-5.43, 6.66, 21.32], [-3.01, 6.02, 21.34], [-5.59, 0.61, 19.28], [-4.91, 5.34, 19.33], [-0.62, 5.32, 29.31], [-6.9, 4.65, 29.43], [1.33, 5.99, 27.32], [-0.18, 3.97, 27.38], [-0.62, 5.32, 25.35], [-6.9, 4.65, 25.34], [1.32, 6.0, 23.31], [-0.19, 3.97, 23.33], [-0.63, 5.32, 21.31], [-6.91, 4.65, 21.33], [1.32, 5.94, 19.28], [-0.21, 3.96, 19.31], [-4.52, 3.97, 29.31], [-2.13, 3.3, 29.43], [-2.57, 4.65, 27.32], [-4.09, 2.63, 27.38], [-4.52, 3.97, 25.35], [-2.14, 3.3, 25.34], [-2.57, 4.64, 23.33], [-4.08, 2.62, 23.33], [-4.5, 3.99, 21.34], [-2.13, 3.26, 21.3], [-2.57, 4.67, 19.43], [-4.13, 2.69, 19.33]], "relaxed_positions_A": [[-4.34, 5.43, 6.57], [-2.17, 1.19, 7.36], [-4.33, 2.87, 7.68], [-2.17, 4.66, 8.01], [-4.34, 0.54, 9.26], [-4.33, 3.05, 10.59], [-2.17, 4.89, 10.81], [-6.5, 0.02, 11.04], [-2.17, 2.54, 12.37], [-2.2, 5.14, 13.59], [-2.17, 0.26, 14.01], [-4.33, 2.08, 14.25], [-4.35, 4.57, 15.41], [-1.46, 0.25, 16.91], [-3.89, 1.53, 17.06], [-2.24, 3.97, 17.07], [-0.0, 5.43, 6.57], [-6.5, 1.19, 7.36], [0.0, 2.87, 7.68], [-6.5, 4.66, 8.01], [-0.0, 0.54, 9.26], [0.0, 3.05, 10.59], [-6.5, 4.89, 10.81], [-2.17, 0.02, 11.04], [-6.5, 2.54, 12.37], [-6.5, 5.13, 13.6], [-6.48, 0.23, 13.91], [0.02, 2.04, 14.16], [-0.1, 4.57, 15.32], [-6.39, 0.4, 16.8], [0.27, 2.37, 17.05], [-6.47, 4.39, 17.1], [0.24, 2.63, 29.32], [-6.04, 1.96, 29.45], [-6.48, 3.3, 27.34], [-7.99, 1.28, 27.39], [0.24, 2.63, 25.37], [-6.04, 1.96, 25.36], [-6.45, 3.3, 23.35], [-8.0, 1.28, 23.34], [0.28, 2.63, 21.32], [-6.04, 1.95, 21.32], [-6.51, 3.31, 19.37], [-8.0, 1.25, 19.32], [-3.66, 1.28, 29.32], [-1.27, 0.61, 29.45], [-1.71, 1.96, 27.34], [-1.06, 6.67, 27.39], [-3.66, 1.28, 25.37], [-1.28, 0.61, 25.36], [-1.7, 1.95, 23.33], [-1.06, 6.67, 23.33], [-3.67, 1.27, 21.28], [-1.3, 0.63, 21.25], [-1.76, 1.96, 19.08], [-1.09, 6.63, 19.25], [-5.39, 6.67, 29.32], [-3.01, 5.99, 29.45], [-5.61, 0.61, 27.34], [-4.96, 5.32, 27.39], [-5.39, 6.67, 25.37], [-3.01, 5.99, 25.36], [-5.62, 0.61, 23.35], [-4.96, 5.33, 23.35], [-5.44, 6.66, 21.32], [-3.02, 6.02, 21.34], [-5.59, 0.61, 19.28], [-4.92, 5.35, 19.33], [-0.62, 5.32, 29.32], [-6.91, 4.65, 29.45], [1.33, 5.99, 27.34], [-0.19, 3.98, 27.39], [-0.63, 5.32, 25.37], [-6.91, 4.65, 25.36], [1.31, 6.0, 23.33], [-0.19, 3.97, 23.34], [-0.63, 5.32, 21.3], [-6.91, 4.65, 21.34], [1.31, 5.94, 19.3], [-0.21, 3.96, 19.31], [-4.52, 3.98, 29.32], [-2.14, 3.3, 29.45], [-2.57, 4.65, 27.34], [-4.09, 2.63, 27.39], [-4.53, 3.97, 25.37], [-2.14, 3.3, 25.36], [-2.57, 4.65, 23.34], [-4.08, 2.62, 23.33], [-4.5, 4.0, 21.34], [-2.13, 3.26, 21.3], [-2.56, 4.67, 19.44], [-4.14, 2.68, 19.33]], "largest_force_eV_per_A": 0.019}, "run_times": ["structure search with the learned potential PET-MAD and D3 (92 atoms): 244 s on 16 vCPUs (AMD EPYC).", "r²SCAN+rVV10 relaxation of a slab in our DFT code, 5 runs (32 to 92 atoms): 44 to 173 s each on 16 vCPUs (AMD EPYC, Intel Xeon).", "r²SCAN+rVV10 single point of a slab in our DFT code, 5 runs (32 to 92 atoms): 26 to 264 s each on 16 vCPUs (AMD EPYC, Intel Xeon)."]}